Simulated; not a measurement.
{"formula": "La3Ir3Si", "space_group": "C2/m", "property": "orbital make-up of the electronic states", "method": {"name": "r²SCAN, with Löwdin's projections of the states", "program": "our DFT code", "known_error": "In our tests on 61 crystals, our DFT code and VASP agreed within 0.05 eV on a centre and 1 point on a share nine times in ten, but another choice of orbitals often changes a share by 10 to 60% of itself, and typically moves a centre by 0.1 eV, or by 0.3 for an early metal's d and 0.7 for a metal's p."}, "notes": ["Our DFT code projects the states on free atoms' orbitals, made orthogonal by Löwdin's method, and our own script averages over energy, so counts and shares are approximate.", "A shell's centre is the mean energy of the middle 80% of its filled states, over all its element's atoms, and its marks are the means around their 10% and 90% points. Its count includes its share of the bonds, so a formally empty shell has one too.", "Energies are from the Fermi level, and states are counted down to −12 eV, or −17 for La 5d and Si 3p. A shell may have gaps between its marks, so its centre is a mean and needn't be a level. Weight in a distant band can pull a mark far out, and the centre too.", "Densities of states are of both spins, and are converged to about 5%, except beside narrow peaks and in dips. Those at the Fermi level are averaged over about 0.1 eV, so beside a steep edge they take in its tail.", "The rest of the states lies in shells that aren't named, such as most elements' outer s, or in no orbital, as between the atoms. Most metals' empty p shells aren't projected on, so their neighbours' counts and shares take in part of that weight.", "The d shell of La is wide enough to take in part of the neighbours' states, so its weight in the filled states and at the Fermi level can be too high.", "The f shell of La is empty in the free atom, so its count is mixed in from other states, and its weight in the filled states and at the Fermi level depends much on the projection.", "These states are calculated without spin–orbit coupling, which would split Ir 5d."], "structure": {"cell": {"a": 11.155, "b": 4.151, "c": 14.853, "beta": 110.18}, "sites": [["La", "4i", 0.0128, 0, 0.38], ["La", "4i", 0.1056, 0, 0.9264], ["La", "4i", 0.2336, 0, 0.2176], ["Ir", "4i", 0.3055, 0, 0.4566], ["Ir", "4i", 0.377, 0, 0.925], ["Ir", "4i", 0.4571, 0, 0.758], ["Si", "4i", 0.2721, 0, 0.6116]], "relaxed_in": "r²SCAN", "starting_structure": "a calculated one from the Alexandria database"}, "values": {"filled_shells": {"La 5d": {"electrons_per_atom": 2.1, "centre_eV": -2.44, "lower_mark_eV": -5.2, "upper_mark_eV": -0.5}, "La 4f": {"electrons_per_atom": 0.2, "centre_eV": -1.91, "lower_mark_eV": -3.7, "upper_mark_eV": -0.4}, "Ir 5d": {"electrons_per_atom": 8.1, "centre_eV": -2.5, "lower_mark_eV": -4.2, "upper_mark_eV": -1.2}, "Si 3p": {"electrons_per_atom": 2.7, "centre_eV": -3.92, "lower_mark_eV": -5.8, "upper_mark_eV": -0.8}}, "states_at_the_fermi_level_per_eV_per_atom": 0.5, "mean_states_per_eV_per_atom_in_ranges_from_the_fermi_level": {"−1.5 to 0 eV": 0.71, "−0.3 to 0 eV": 0.55, "0 to 0.3 eV": 0.53, "0 to 1.5 eV": 0.75}, "shares_at_the_fermi_level_percent": {"La 5d": 41, "Ir 5d": 23, "Si 3p": 11, "La 4f": 5, "the rest": 19}, "states_at_the_fermi_level_per_eV_per_atom_of_its_element": {"La 5d": 0.48, "La 4f": 0.06, "Ir 5d": 0.27, "Si 3p": 0.4}}, "ground_state": {"method": "r²SCAN", "program": "our DFT code", "energy_above_hull_meV_per_atom": 65, "magnetic_order": "none"}, "notes_on_the_results": {"notes": ["Within 1.5 eV of the Fermi level the density of states, per eV and atom and averaged over about 0.1 eV, is highest (1.27) at the lower end of that range. Within 1.5 eV of the Fermi level it is lowest (0.43) at −0.85 eV."]}, "run_times": {"this_property": ["Our DFT code, r²SCAN single point with density of states (14 atoms, 9×9×9 k-mesh, 17×17×17 k-mesh for the density of states): 5.6 min on 16 vCPUs (AMD EPYC)."]}}